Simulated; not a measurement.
{"formula": "LaAsSe", "space_group": "Cmce", "property": "band gap", "method": {"name": "HSE06, without phonons or spin–orbit coupling", "program": "dft", "known_error": "In our tests HSE06 closed several narrow gaps, of up to 0.3 eV, and an optical one of 0.75 eV. A zero can also be false where the real crystal has a lower symmetry."}, "notes": ["The calculation keeps the crystal's symmetry, so it could miss a gap that needs orbitals or charges to order, or atoms to pair."], "caution": "The crystal's structure or ground state is in some doubt; see the notes after the results.", "values": {"band_gap_eV": 0.0}, "structure": {"cell": {"a": 5.831, "b": 5.764, "c": 18.168}, "sites": [["La", "8f", 0, 0.2403, 0.1412], ["As", "8d", 0.287, 0, 0], ["Se", "8f", 0, 0.2421, 0.3139]], "relaxed_in": "r²SCAN+rVV10", "starting_structure": "a guess, made by putting other elements into another crystal's structure, and relaxing or resizing it with learned potentials"}, "ground_state": {"method": "r²SCAN+rVV10", "program": "dft", "energy_above_hull_meV_per_atom": 20, "band_gap_eV": 0.0, "magnetic_order": "none"}, "notes_on_the_results": {"notes": ["The bands touch, cross or nearly do, so any gap is under 0.05 eV.", "The band edges aren't followed once the gap has closed, so how far the bands overlap or have crossed is unknown.", "The remaining notes are on the crystal's structure and ground state.", "The crystal lies 20 meV per atom above another structure of this formula, one built by analogy with a form of CeAsSe, in space group Pnma.", "The ground state's bands, in r²SCAN+rVV10, touch or overlap only slightly, and that functional can close a real gap."]}, "run_times": {"this_property": ["HSE06 single point with band energies (12 atoms, 50 k-points, bands at 6 k-points): 58 s on 16 vCPUs (Intel Xeon)."]}}